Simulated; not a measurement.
{"series": "insertion in a surface bond, as the reaction changes (crystal: AlN; face: (000-1); cover of the other sites: H; at a surface N atom, with one top atom in four uncovered)", "what_changes": "the reaction", "about": "These values are gathered from the members' own records, and the series may have further members that aren't given here. A pair of members is compared in the methods that have both. The methods disagree on it if two put it in opposite orders, each by more than any stated margin, and it's otherwise too close to tell if one is within that margin. Signs are counted likewise. A percentage is null where the mean size is within the margin. Agreement between methods doesn't show that they're right.", "quantities": [{"quantity": "the barrier from the lowest earlier minimum on the surface to the saddle, in eV", "methods_and_checks": ["Plane-wave PAW DFT on slabs in VASP 6.6.1, with no zero-point terms. A learned potential proposed the structures, r²SCAN+rVV10 converged them, and any other method is a single point on those. This sort of step hasn't been checked against measurements. Where 17 of our saddles' energies from the gas were set against experiments, mostly for small molecules on silicon and metals, r²SCAN+rVV10 was off by 0.38 eV on average (70% of their mean size), and too low in 16. On the same structures the error was 0.30 eV (55%) in rev-vdW-DF2, 0.28 eV (51%) in RPBE. These checks, and any counts of repeated searches, are from calculations in our DFT code, another code. On our DFT code's structures for 81 cases, VASP's barriers and energies differed from that code's by a mean 0.016 eV in r²SCAN+rVV10 (1.4% of their mean size), by 0.009 eV or less in HSE06-D3(BJ) and RPBE (under 1%), and by 0.031 eV in rev-vdW-DF2 (3%). In the 38 quickest of 64 cases that were repeated whole, r²SCAN+rVV10's values differed by a median 0.013 eV (1%). But three of those searches ended with another path or site, and had values up to fourfold, or 1.5 eV, apart. RPBE has no dispersion term, so can put a state that dispersion binds, as it does a large adsorbed molecule, far too high. The methods' agreement is therefore also counted without it."], "members": [{"member": "AlCH₃(g) + H* → AlH(CH₃)*", "r²SCAN+rVV10": 0.82, "HSE06-D3(BJ)": 0.94, "rev-vdW-DF2": 0.79, "RPBE": 0.75}, {"member": "GaCl(g) + H* → GaHCl*", "r²SCAN+rVV10": 1.72, "HSE06-D3(BJ)": 1.86, "rev-vdW-DF2": 1.73, "RPBE": 1.71}, {"member": "InCH₃(g) + H* → InH(CH₃)*", "r²SCAN+rVV10": 1.51, "HSE06-D3(BJ)": 1.63, "rev-vdW-DF2": 1.47, "RPBE": 1.5}], "agreement": {"margin": 0.03, "all methods but RPBE": {"on_each_member's_sign": {"agree": 3, "disagree": 0}, "on_each_pair's_order": {"agree": 3, "disagree": 0}}, "all methods": {"on_each_member's_sign": {"agree": 3, "disagree": 0}, "on_each_pair's_order": {"agree": 3, "disagree": 0}}, "HSE06-D3(BJ) against r²SCAN+rVV10": {"on_each_member's_sign": {"agree": 3, "disagree": 0}, "on_each_pair's_order": {"agree": 3, "disagree": 0}, "mean_difference": 0.127, "mean_absolute_difference_as_percent_of_the_mean_size": 9.4, "mean_absolute_difference_in_changes_between_members_as_percent_of_their_mean_size": 2.2}, "rev-vdW-DF2 against r²SCAN+rVV10": {"on_each_member's_sign": {"agree": 3, "disagree": 0}, "on_each_pair's_order": {"agree": 3, "disagree": 0}, "mean_difference": -0.02, "mean_absolute_difference_as_percent_of_the_mean_size": 2.0, "mean_absolute_difference_in_changes_between_members_as_percent_of_their_mean_size": 5.6}, "RPBE against r²SCAN+rVV10": {"on_each_member's_sign": {"agree": 3, "disagree": 0}, "on_each_pair's_order": {"agree": 3, "disagree": 0}, "mean_difference": -0.03, "mean_absolute_difference_as_percent_of_the_mean_size": 2.2, "mean_absolute_difference_in_changes_between_members_as_percent_of_their_mean_size": 6.7}}}, {"quantity": "the largest rise on the whole way from the reactants to the products, any desorption included, in eV", "methods_and_checks": ["Plane-wave PAW DFT on slabs in VASP 6.6.1, with no zero-point terms. A learned potential proposed the structures, r²SCAN+rVV10 converged them, and any other method is a single point on those. This sort of step hasn't been checked against measurements. Where 17 of our saddles' energies from the gas were set against experiments, mostly for small molecules on silicon and metals, r²SCAN+rVV10 was off by 0.38 eV on average (70% of their mean size), and too low in 16. On the same structures the error was 0.30 eV (55%) in rev-vdW-DF2, 0.28 eV (51%) in RPBE. These checks, and any counts of repeated searches, are from calculations in our DFT code, another code. On our DFT code's structures for 81 cases, VASP's barriers and energies differed from that code's by a mean 0.016 eV in r²SCAN+rVV10 (1.4% of their mean size), by 0.009 eV or less in HSE06-D3(BJ) and RPBE (under 1%), and by 0.031 eV in rev-vdW-DF2 (3%). In the 38 quickest of 64 cases that were repeated whole, r²SCAN+rVV10's values differed by a median 0.013 eV (1%). But three of those searches ended with another path or site, and had values up to fourfold, or 1.5 eV, apart. RPBE has no dispersion term, so can put a state that dispersion binds, as it does a large adsorbed molecule, far too high. The methods' agreement is therefore also counted without it."], "members": [{"member": "AlCH₃(g) + H* → AlH(CH₃)*", "r²SCAN+rVV10": 0.82, "HSE06-D3(BJ)": 0.94, "rev-vdW-DF2": 0.79, "RPBE": 0.75}, {"member": "GaCl(g) + H* → GaHCl*", "r²SCAN+rVV10": 1.72, "HSE06-D3(BJ)": 1.86, "rev-vdW-DF2": 1.73, "RPBE": 1.71}, {"member": "InCH₃(g) + H* → InH(CH₃)*", "r²SCAN+rVV10": 1.51, "HSE06-D3(BJ)": 1.63, "rev-vdW-DF2": 1.47, "RPBE": 1.5}], "agreement": {"margin": 0.03, "all methods but RPBE": {"on_each_member's_sign": {"agree": 3, "disagree": 0}, "on_each_pair's_order": {"agree": 3, "disagree": 0}}, "all methods": {"on_each_member's_sign": {"agree": 3, "disagree": 0}, "on_each_pair's_order": {"agree": 3, "disagree": 0}}, "HSE06-D3(BJ) against r²SCAN+rVV10": {"on_each_member's_sign": {"agree": 3, "disagree": 0}, "on_each_pair's_order": {"agree": 3, "disagree": 0}, "mean_difference": 0.127, "mean_absolute_difference_as_percent_of_the_mean_size": 9.4, "mean_absolute_difference_in_changes_between_members_as_percent_of_their_mean_size": 2.2}, "rev-vdW-DF2 against r²SCAN+rVV10": {"on_each_member's_sign": {"agree": 3, "disagree": 0}, "on_each_pair's_order": {"agree": 3, "disagree": 0}, "mean_difference": -0.02, "mean_absolute_difference_as_percent_of_the_mean_size": 2.0, "mean_absolute_difference_in_changes_between_members_as_percent_of_their_mean_size": 5.6}, "RPBE against r²SCAN+rVV10": {"on_each_member's_sign": {"agree": 3, "disagree": 0}, "on_each_pair's_order": {"agree": 3, "disagree": 0}, "mean_difference": -0.03, "mean_absolute_difference_as_percent_of_the_mean_size": 2.2, "mean_absolute_difference_in_changes_between_members_as_percent_of_their_mean_size": 6.7}}}, {"quantity": "the saddle's energy from the gas, in eV", "methods_and_checks": ["Plane-wave PAW DFT on slabs in VASP 6.6.1, with no zero-point terms. A learned potential proposed the structures, r²SCAN+rVV10 converged them, and any other method is a single point on those. This sort of step hasn't been checked against measurements. Where 17 of our saddles' energies from the gas were set against experiments, mostly for small molecules on silicon and metals, r²SCAN+rVV10 was off by 0.38 eV on average (70% of their mean size), and too low in 16. On the same structures the error was 0.30 eV (55%) in rev-vdW-DF2, 0.28 eV (51%) in RPBE. These checks, and any counts of repeated searches, are from calculations in our DFT code, another code. On our DFT code's structures for 81 cases, VASP's barriers and energies differed from that code's by a mean 0.016 eV in r²SCAN+rVV10 (1.4% of their mean size), by 0.009 eV or less in HSE06-D3(BJ) and RPBE (under 1%), and by 0.031 eV in rev-vdW-DF2 (3%). In the 38 quickest of 64 cases that were repeated whole, r²SCAN+rVV10's values differed by a median 0.013 eV (1%). But three of those searches ended with another path or site, and had values up to fourfold, or 1.5 eV, apart. RPBE has no dispersion term, so can put a state that dispersion binds, as it does a large adsorbed molecule, far too high. The methods' agreement is therefore also counted without it."], "members": [{"member": "AlCH₃(g) + H* → AlH(CH₃)*", "r²SCAN+rVV10": -0.87, "HSE06-D3(BJ)": -0.82, "rev-vdW-DF2": -0.72, "RPBE": -0.09}, {"member": "GaCl(g) + H* → GaHCl*", "r²SCAN+rVV10": 0.23, "HSE06-D3(BJ)": 0.26, "rev-vdW-DF2": 0.43, "RPBE": 1.1}, {"member": "InCH₃(g) + H* → InH(CH₃)*", "r²SCAN+rVV10": 0.27, "HSE06-D3(BJ)": 0.29, "rev-vdW-DF2": 0.39, "RPBE": 1.13}], "agreement": {"margin": 0.03, "all methods but RPBE": {"on_each_member's_sign": {"agree": 3, "disagree": 0}, "on_each_pair's_order": {"agree": 2, "disagree": 1}}, "all methods": {"on_each_member's_sign": {"agree": 3, "disagree": 0}, "on_each_pair's_order": {"agree": 2, "disagree": 1}}, "HSE06-D3(BJ) against r²SCAN+rVV10": {"on_each_member's_sign": {"agree": 3, "disagree": 0}, "on_each_pair's_order": {"agree": 2, "disagree": 0, "too_close_to_tell": 1}, "mean_difference": 0.0333, "mean_absolute_difference_as_percent_of_the_mean_size": 7.3, "mean_absolute_difference_in_changes_between_members_as_percent_of_their_mean_size": 2.6}, "rev-vdW-DF2 against r²SCAN+rVV10": {"on_each_member's_sign": {"agree": 3, "disagree": 0}, "on_each_pair's_order": {"agree": 2, "disagree": 1}, "mean_difference": 0.157, "mean_absolute_difference_as_percent_of_the_mean_size": 34.3, "mean_absolute_difference_in_changes_between_members_as_percent_of_their_mean_size": 7.0}, "RPBE against r²SCAN+rVV10": {"on_each_member's_sign": {"agree": 3, "disagree": 0}, "on_each_pair's_order": {"agree": 2, "disagree": 0, "too_close_to_tell": 1}, "mean_difference": 0.837, "mean_absolute_difference_as_percent_of_the_mean_size": 183.2, "mean_absolute_difference_in_changes_between_members_as_percent_of_their_mean_size": 7.9}}}, {"quantity": "the adsorption energy, in eV", "methods_and_checks": ["Plane-wave PAW DFT on slabs in VASP 6.6.1, with no zero-point terms. A learned potential proposed the structures, r²SCAN+rVV10 converged them, and any other method is a single point on those. This sort of step hasn't been checked against measurements. Where 17 of our saddles' energies from the gas were set against experiments, mostly for small molecules on silicon and metals, r²SCAN+rVV10 was off by 0.38 eV on average (70% of their mean size), and too low in 16. On the same structures the error was 0.30 eV (55%) in rev-vdW-DF2, 0.28 eV (51%) in RPBE. These checks, and any counts of repeated searches, are from calculations in our DFT code, another code. On our DFT code's structures for 81 cases, VASP's barriers and energies differed from that code's by a mean 0.016 eV in r²SCAN+rVV10 (1.4% of their mean size), by 0.009 eV or less in HSE06-D3(BJ) and RPBE (under 1%), and by 0.031 eV in rev-vdW-DF2 (3%). In the 38 quickest of 64 cases that were repeated whole, r²SCAN+rVV10's values differed by a median 0.013 eV (1%). But three of those searches ended with another path or site, and had values up to fourfold, or 1.5 eV, apart. RPBE has no dispersion term, so can put a state that dispersion binds, as it does a large adsorbed molecule, far too high. The methods' agreement is therefore also counted without it."], "members": [{"member": "AlCH₃(g) + H* → AlH(CH₃)*", "r²SCAN+rVV10": -1.69, "HSE06-D3(BJ)": -1.76, "rev-vdW-DF2": -1.51, "RPBE": -0.84}, {"member": "GaCl(g) + H* → GaHCl*", "r²SCAN+rVV10": -1.49, "HSE06-D3(BJ)": -1.6, "rev-vdW-DF2": -1.3, "RPBE": -0.62}, {"member": "InCH₃(g) + H* → InH(CH₃)*", "r²SCAN+rVV10": -1.24, "HSE06-D3(BJ)": -1.34, "rev-vdW-DF2": -1.08, "RPBE": -0.36}], "agreement": {"margin": 0.03, "all methods but RPBE": {"on_each_member's_sign": {"agree": 3, "disagree": 0}, "on_each_pair's_order": {"agree": 3, "disagree": 0}}, "all methods": {"on_each_member's_sign": {"agree": 3, "disagree": 0}, "on_each_pair's_order": {"agree": 3, "disagree": 0}}, "HSE06-D3(BJ) against r²SCAN+rVV10": {"on_each_member's_sign": {"agree": 3, "disagree": 0}, "on_each_pair's_order": {"agree": 3, "disagree": 0}, "mean_difference": -0.0933, "mean_absolute_difference_as_percent_of_the_mean_size": 6.3, "mean_absolute_difference_in_changes_between_members_as_percent_of_their_mean_size": 8.9}, "rev-vdW-DF2 against r²SCAN+rVV10": {"on_each_member's_sign": {"agree": 3, "disagree": 0}, "on_each_pair's_order": {"agree": 3, "disagree": 0}, "mean_difference": 0.177, "mean_absolute_difference_as_percent_of_the_mean_size": 12.0, "mean_absolute_difference_in_changes_between_members_as_percent_of_their_mean_size": 6.7}, "RPBE against r²SCAN+rVV10": {"on_each_member's_sign": {"agree": 3, "disagree": 0}, "on_each_pair's_order": {"agree": 3, "disagree": 0}, "mean_difference": 0.867, "mean_absolute_difference_as_percent_of_the_mean_size": 58.8, "mean_absolute_difference_in_changes_between_members_as_percent_of_their_mean_size": 6.7}}}, {"quantity": "the reaction energy, in eV", "methods_and_checks": ["Plane-wave PAW DFT on slabs in VASP 6.6.1, with no zero-point terms. A learned potential proposed the structures, r²SCAN+rVV10 converged them, and any other method is a single point on those. This sort of step hasn't been checked against measurements. Where 17 of our saddles' energies from the gas were set against experiments, mostly for small molecules on silicon and metals, r²SCAN+rVV10 was off by 0.38 eV on average (70% of their mean size), and too low in 16. On the same structures the error was 0.30 eV (55%) in rev-vdW-DF2, 0.28 eV (51%) in RPBE. These checks, and any counts of repeated searches, are from calculations in our DFT code, another code. On our DFT code's structures for 81 cases, VASP's barriers and energies differed from that code's by a mean 0.016 eV in r²SCAN+rVV10 (1.4% of their mean size), by 0.009 eV or less in HSE06-D3(BJ) and RPBE (under 1%), and by 0.031 eV in rev-vdW-DF2 (3%). In the 38 quickest of 64 cases that were repeated whole, r²SCAN+rVV10's values differed by a median 0.013 eV (1%). But three of those searches ended with another path or site, and had values up to fourfold, or 1.5 eV, apart. RPBE has no dispersion term, so can put a state that dispersion binds, as it does a large adsorbed molecule, far too high. The methods' agreement is therefore also counted without it."], "members": [{"member": "AlCH₃(g) + H* → AlH(CH₃)*", "r²SCAN+rVV10": -3.05, "HSE06-D3(BJ)": -3.01, "rev-vdW-DF2": -2.72, "RPBE": -2.11}, {"member": "GaCl(g) + H* → GaHCl*", "r²SCAN+rVV10": -0.99, "HSE06-D3(BJ)": -1.05, "rev-vdW-DF2": -0.63, "RPBE": 0.03}, {"member": "InCH₃(g) + H* → InH(CH₃)*", "r²SCAN+rVV10": -1.01, "HSE06-D3(BJ)": -1.07, "rev-vdW-DF2": -0.74, "RPBE": 0.0}], "agreement": {"margin": 0.03, "all methods but RPBE": {"on_each_member's_sign": {"agree": 3, "disagree": 0}, "on_each_pair's_order": {"agree": 2, "disagree": 0, "too_close_to_tell": 1}}, "all methods": {"on_each_member's_sign": {"agree": 1, "disagree": 0, "too_close_to_tell": 2}, "on_each_pair's_order": {"agree": 2, "disagree": 0, "too_close_to_tell": 1}}, "HSE06-D3(BJ) against r²SCAN+rVV10": {"on_each_member's_sign": {"agree": 3, "disagree": 0}, "on_each_pair's_order": {"agree": 2, "disagree": 0, "too_close_to_tell": 1}, "mean_difference": -0.0267, "mean_absolute_difference_as_percent_of_the_mean_size": 3.2, "mean_absolute_difference_in_changes_between_members_as_percent_of_their_mean_size": 4.9}, "rev-vdW-DF2 against r²SCAN+rVV10": {"on_each_member's_sign": {"agree": 3, "disagree": 0}, "on_each_pair's_order": {"agree": 2, "disagree": 0, "too_close_to_tell": 1}, "mean_difference": 0.32, "mean_absolute_difference_as_percent_of_the_mean_size": 19.0, "mean_absolute_difference_in_changes_between_members_as_percent_of_their_mean_size": 4.4}, "RPBE against r²SCAN+rVV10": {"on_each_member's_sign": {"agree": 1, "disagree": 0, "too_close_to_tell": 2}, "on_each_pair's_order": {"agree": 2, "disagree": 0, "too_close_to_tell": 1}, "mean_difference": 0.99, "mean_absolute_difference_as_percent_of_the_mean_size": 58.8, "mean_absolute_difference_in_changes_between_members_as_percent_of_their_mean_size": 3.9}}}]}